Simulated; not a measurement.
{"formula": "Dy(OH)3", "space_group": "P6_3/m", "property": "electric field gradients and quadrupole couplings", "method": {"name": "r²SCAN", "program": "our DFT code", "known_error": "In our tests on 74 crystals, 83 quadrupole couplings of various elements lay typically 10% from the measured ones, and within 25% four times in five, though small ones can be far off."}, "notes": ["The gradients are for atoms at rest. Vzz is the tensor's principal value of largest size. A coupling is the size of eQVzz/h, for the isotope's tabulated quadrupole moment Q (Stone, IAEA, INDC(NDS)-0833, 2021).", "Our tests had no ²H. Where water or a CH₃, NH₃ or NH₄ group turns, a measured coupling is an average, and can be far smaller.", "Any hyperfine field from the 4f moments of Dy is left out.", "The remaining notes are on the crystal's structure and ground state.", "Dy is calculated as trivalent, with its 4f electrons held in the core, so their moment and levels are left out. Its PAW file is pslibrary's, regenerated with an added f projector that was set by agreement with VASP.", "The gap in r²SCAN is usually too narrow, but the 4f levels that are left out, above all Pr's and Tb's, can really lie inside a wide gap, and make the real one narrower still."], "caution": "The crystal's structure or ground state is in some doubt; see the notes after the results.", "values": {"sites": {"Dy": {"Vzz_1e21_V_per_m2": null}, "O": {"Vzz_1e21_V_per_m2": 12.7, "asymmetry": 0.05, "Vzz_axis": "at right angles to c (towards a neighbouring H)", "isotope": "17O", "quadrupole_coupling_size_MHz": 7.89, "highest_NQR_line_MHz": 2.37}, "H": {"Vzz_1e21_V_per_m2": 4.51, "asymmetry": 0.01, "isotope": "2H", "quadrupole_coupling_size_MHz": 0.312, "highest_NQR_line_MHz": 0.235}}}, "structure": {"cell": {"a": 6.253, "c": 3.527}, "sites": [["Dy", "2c", "1/3", "2/3", 0.25], ["O", "6h", 0.3955, 0.0837, 0.25], ["H", "6h", 0.2762, 0.1381, 0.25]], "relaxed_in": "r²SCAN", "starting_structure": "a measured one from the Crystallography Open Database"}, "ground_state": {"method": "r²SCAN", "program": "our DFT code", "energy_above_hull_meV_per_atom": 0, "magnetic_order_without_4f_moments": "none"}, "notes_on_the_results": {"notes": ["In 10²¹ V/m², Vzz comes out as −8.71 (asymmetry 0.00) at Dy. That isn't given as a value, since the 4f electrons are frozen as a round shell, which leaves out their own gradient.", "Among the atoms of O, Vzz lies along 3 different directions.", "By Löwdin's projections, O's p orbital along the axis of Vzz holds 1.47 electrons, and the two across it 1.79 each on average. These counts move charge from anions to cations, so they compare only between sites with like neighbours, and to about 0.03 electron. In our tests such counts followed large changes of a gradient, but not always those of about 10%.", "The remaining notes are on the crystal's structure and ground state.", "Learned potentials relaxed some other structures of this formula and put them higher, and DFT didn't calculate them, so one may still be lower."]}, "run_times": {"this_property": ["Our DFT code, r²SCAN single point with electric field gradients (14 atoms, 396 k-points): 7 s on 4 vCPUs (AMD EPYC).", "Our DFT code, r²SCAN single point (14 atoms, 396 k-points): 8 s on 4 vCPUs (AMD EPYC).", "Together these used 60 vCPU-seconds."]}}